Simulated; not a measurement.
{"formula": "Li2Ca", "space_group": "Fd-3m", "property": "surface energy and work function", "of": {"face": "(1 0 0)", "termination": "half a plane of Li, with Ca at 1.10 Å beneath it as cut"}, "method": {"name": "r²SCAN on a slab", "program": "dft", "known_error": "In our r²SCAN tests, work functions were 0.2 eV too low on average and up to 0.7 (37 faces of 16 crystals), and five elements' mean surface energies within 21% of measurement; compounds' are untested."}, "notes": ["The surface stress is rough: in our test on one face of a metal, it went from 0.8 to 1.9 N/m with the mesh and the thickness.", "The cut leaves half of one plane on each side, and a face that ends in a whole plane can have very different values.", "The cut breaks 25.8 Li–Ca (3.65 Å), 10.3 Li–Li (3.11 Å) and 5.2 Ca–Ca (3.81 Å) bonds per nm², for the two new faces together.", "The slab is bare and stoichiometric. A learned potential (PET-OMat) chose its cut and starting positions, from which r²SCAN relaxed it. A reconstruction may have been missed, and no other thickness was tried."], "values": {"surface_energy_J_per_m2": 0.55, "work_function_eV": 2.89, "tensile_surface_stress_averaged_over_directions_N_per_m": 0.2, "outer_atoms_move_out_from_slab_middle_A": {"Li": -0.21}}, "structure": {"origin_choice": 2, "cell": {"a": 8.808}, "sites": [["Li", "16c", 0, 0, 0], ["Ca", "8b", 0.375, 0.375, 0.375]], "relaxed_in": "r²SCAN", "starting_structure": "a measured one from the Crystallography Open Database", "slab": {"atoms": 48, "thickness_A": 17.6, "surface_cell": {"a": 6.23, "b": 12.46, "gamma": 90.0}}}, "ground_state": {"method": "r²SCAN", "program": "dft", "energy_above_hull_meV_per_atom": 0, "magnetic_order": "none"}, "notes_on_the_results": {"notes": ["Another cut of this face gives 0.56 J/m², as the mean of its two sides."]}, "run_times": {"this_property": ["The learned potential PET-OMat, first guess at the structure, which DFT may not use (6 atoms): 7 s on 4 vCPUs (AMD EPYC).", "The learned potential PET-OMat, screening and relaxations of candidate slabs, 4 runs (at most 112 atoms): from 37 s (1 face) to 86 s (7 faces) on 16 vCPUs, summing to 3.5 min.", "r²SCAN relaxation in a fixed cell, 7 runs (cell with vacuum): from 14 s (18 atoms, 36 k-points, 3 steps) to 53 s (36 atoms, 24 k-points, 4 steps) on 16 vCPUs (AMD EPYC), summing to 4.3 min.", "r²SCAN single point, 9 runs: from 11 s (18 atoms, 81 k-points, cell with vacuum) to 59 s (36 atoms, 54 k-points, cell with vacuum) on 16 vCPUs, summing to 5.0 min.", "r²SCAN single point, 3 runs (6 atoms): from 24 s (1,053 k-points) to 27 s (1,323 k-points) on 4 vCPUs (AMD EPYC), summing to 76 s.", "Together these used 3.5 vCPU-hours.", "These runs were for 7 cuts of its faces together."]}}